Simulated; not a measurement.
{"formula": "Ca2Mg3Cu2", "space_group": "C2/m", "property": "relaxed structure and formation energy", "method": {"name": "r²SCAN", "program": "dft", "known_error": "On alloys and other crystals with few anions or none in our tests, it missed measured formation enthalpies by 0.05 eV per atom and volumes by 1.5% on average. Its competing phases and elements may have used any of our builds. Put on one zero, their energies agreed within 0.13 meV per atom in nine of ten, but about one magnetic run in fifty ended in another state."}, "notes": ["A learned potential took the relaxation's first steps, and DFT finished it. No distortion of lower symmetry was looked for, except any that an order of spins or orbitals brings, so the crystal may be unstable against one.", "The hull is built from a list of measured and predicted phases of these elements, in the same method. Most of those were relaxed by a learned potential and then loosely by DFT, which in a few left the potential's cell as it was.", "In our tests the cohesive energies of 22 transition metals missed by 0.4 eV per atom on average, and a compound carries its elements' errors in proportion.", "The states at the Fermi level are averaged over about 0.1 eV.", "A label such as Mg1 counts that element's sites, in the structure's order.", "The formation energy is relative to fcc Ca, hcp Mg and fcc Cu.", "Our list of phases has no other structure of this formula, so none was compared."], "structure": {"cell": {"a": 10.62, "b": 4.332, "c": 7.647, "beta": 115.01}, "sites": [["Ca", "4i", 0.3586, 0, 0.2148], ["Mg", "2a", 0, 0, 0], ["Mg", "4i", 0.1394, 0, 0.4384], ["Cu", "4i", 0.3617, 0, 0.7985]], "relaxed_in": "r²SCAN", "before_relaxation": {"source": "a calculated one from the Alexandria database", "space_group": "C2/m", "cell": {"a": 10.533, "b": 4.387, "c": 7.641, "beta": 114.2}, "sites": [["Ca", "4i", 0.3585, 0, 0.2143], ["Mg", "2a", 0, 0, 0], ["Mg", "4i", 0.1375, 0, 0.4385], ["Cu", "4i", 0.3595, 0, 0.7974]]}}, "values": {"formation_energy_eV_per_atom": -0.108, "energy_above_hull_meV_per_atom": 18, "cohesive_energy_eV_per_atom": 2.55, "band_gap_eV": 0.0, "states_at_fermi_level_per_eV_per_atom": 0.44, "unenhanced_sommerfeld_coefficient_mJ_per_K2_per_mol_of_atoms": 1.04, "density_g_per_cm3": 2.92, "volume_Å3_per_atom": 22.77, "magnetic_order": "none", "dimensions_of_bonding": 3, "is_polar": false, "nearest_neighbours_Å": {"Mg–Cu": 2.7, "Ca–Cu": 3.01}, "neighbours": {"Ca": "4 Cu (1 at 3.01, 2 at 3.16 and 1 at 3.20 Å), 8 Mg (5 at 3.42, 1 at 3.45 and 2 at 3.49 Å) and 2 Ca at 3.79 Å", "Mg1": "4 Cu at 2.70 Å, 2 Mg at 3.04 Å and 6 Ca (4 at 3.42 and 2 at 3.45 Å) [distorted icosahedron]", "Mg2": "3 Cu (1 at 2.77 and 2 at 2.82 Å), 4 Mg (3 at 3.04 and 1 at 3.47 Å) and 5 Ca (3 at 3.42 and 2 at 3.49 Å) [distorted cuboctahedron]", "Cu": "5 Mg (2 at 2.70, 1 at 2.77 and 2 at 2.82 Å), 4 Ca (1 at 3.01, 2 at 3.16 and 1 at 3.20 Å) and 1 Cu at 3.24 Å"}, "lowest_mixture_of_other_formulas": [{"formula": "CaMg2", "space_group": "P6_3/mmc", "share_of_atoms": 0.643, "formation_energy_eV_per_atom": -0.131, "structure_is_from": "the Materials Project"}, {"formula": "CaCu5", "space_group": "P6/mmm", "share_of_atoms": 0.321, "formation_energy_eV_per_atom": -0.115, "structure_is_from": "the Materials Project"}, {"formula": "CaCu", "space_group": "P2_1/m", "share_of_atoms": 0.036, "formation_energy_eV_per_atom": -0.108, "structure_is_from": "the Materials Project"}], "energy_above_that_mixture_meV_per_atom": 18}, "notes_on_the_results": {"notes": ["The relaxed crystal is itself among the listed phases, one from Alexandria.", "No moments survive from a start with parallel spins."]}, "run_times": {"relaxation_and_ground_state": ["The learned potential PET-MAD, first guess at the structure, which DFT may not use (7 atoms): 12 s on 4 vCPUs (Intel Xeon).", "r²SCAN single point, 4 runs (7 atoms): from 7 s (192 k-points, light settings) to 22 s (525 k-points) on 4 vCPUs, summing to 65 s.", "r²SCAN relaxation, 2 runs (7 atoms, 4 steps): 8 s (240 k-points) and 11 s (525 k-points) on 16 vCPUs (AMD EPYC).", "r²SCAN single point with band energies (7 atoms, 288 k-points, bands at 386 k-points): 10 s on 16 vCPUs (AMD EPYC).", "Together these used 13 vCPU-minutes."]}}